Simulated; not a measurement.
{"subject": "A step of wet etching: the Si–O bond of Si(OH)F₂–OSiH₃, attacked in water by water, with 3 further water molecules", "context": "The cluster is a free molecule that stands for one site of SiO₂, with no lattice to hold it. The etchant is met in rinses and every aqueous bath. Clusters and etchants are crossed systematically, so this needn't be a workable etch, and one step's rate isn't a film's etch rate.", "cluster_smiles": "O[Si:1](F)(F)[O:2][SiH3]", "etchant_smiles": "[OH2:3]", "numbered_atoms": "1 is the centre, 2 leaves it, and 3 or an atom like it attacks. Protons on N, O, S and halogens are free to move, so the names are of the starting forms.", "total_charge": 0, "method": {"search": "A learned potential (OrbMol-v2), with a correction for the solvent that we fitted to DFT, searched at random for the complexes, intermediates and saddles, with protons passing directly or by way of the other molecules. It kept only paths on which the named etchant breaks the named bond, though a water may bind the centre too, and which leave the cluster's other bonds whole. So an attack by another of the molecules, on another bond or on a capping group may be faster. Most of that search ran on a quicker network that we taught to copy the potential, which then refined the lowest. All structures are closed shells, so no path by way of radicals, or of the solid's own electrons and holes, was searched.", "structures_and_vibrations": "B3LYP-D4 in PySCF, in a C-PCM continuum of water with SMD's radii (but at least 2 Å for metals), then converged the lowest candidates, followed each saddle downhill to both its ends by relaxations in short steps, and gave the vibrations, by differences of its forces. Its basis is def2-SVP on H to F, and def2-TZVP on heavier atoms without the main groups' f functions, with diffuse functions on N, chalcogens and halogens. Every structure, vibration and energy here is from DFT or beyond. ", "energies": "Final energies are single points by PySCF, in the def2-TZVPD basis with density fitting, in SMD's continuum of water at 25 °C, with SMD18's radii for Br and I and at least 2 Å for each metal. Elements past Kr have def2's scalar-relativistic core potentials, and there is no other relativity, no spin–orbit coupling and no counterpoise correction. The second continuum is C-PCM, with 1.2 times the van der Waals radii (1.32 Å for H, and at least 2.4 Å for metals) and no surface tensions. The values in a vacuum are on the same structures. There most ions with two or more negative charges don't bind their last electrons, which only the basis holds in. CCSD(T) is a composite estimate of its basis limit in a vacuum, with ωB97M-V's solvation energy added: Hartree–Fock in quadruple zeta, MP2's correlation extrapolated from triple and quadruple zeta (both by PySCF), and Psi4's DLPNO-CCSD(T) less its local MP2 in triple zeta, with its normal cut-offs, but for a tight one on pairs and looser ones on triples. The bases are jun-cc-pV(n+d)Z for H, B to F and Al to Cl, cc-pwCVnZ for the d block, and aug-cc-pwCVnZ less its highest diffuse shell for the heavier p block, with core potentials from Cu on. The d block's outer cores and the heavier p block's d shells are correlated, and other cores are frozen. On 14 small reactions of ours, the local approximation was 0.014 eV (0.6% of their mean size) from canonical CCSD(T) on average, and at most 0.04 eV (3%), and bound every complex a little too weakly.", "charges_and_bond_orders": "Charges, Wiberg's bond orders (both in intrinsic atomic orbitals) and frontier levels are ωB97M-V's in SMD. Atoms are numbered by their lines in that point's own structure, and angles are in degrees.", "free_energies": "A free energy adds to each method's energy the zero-point and thermal terms of a rigid rotor and harmonic oscillator, with Grimme's free-rotor entropy for soft modes, at 1 mol/L. Each state is the lowest arrangement that was found for it, with no symmetry number or entropy of conformers, so values are for one bond. Changes of conformer and of hydrogen bonds, the moves of protons away from an intermediate's centre or within the reactants' and products' complexes, and a metal's uptake of water are all taken to be fast.", "barriers_and_rates": "The barrier is the largest rise in free energy along the path, from the separate reactants, their complex, or any intermediate that is reached before that rise's top. B3LYP-D4, with estimated thermal terms, judges which minima off the path are so reached. But where such a minimum seemed deep enough to raise the barrier, and its way in lay within about 30 kJ/mol of that top, ωB97M-V at 25 °C settles it for all methods. Every method's barrier is along the path that is lowest by ωB97M-V, which needn't be its own lowest. Rates are Eyring's, with no tunnelling or recrossing. The continuum is that of pure water at 25 °C at every temperature, which is a rough stand-in for a hot or concentrated bath, and its own entropy is counted in the energy. Bringing molecules together costs a gas's entropy here, so a barrier from the separate reactants probably grows too fast with temperature, by roughly 15 kJ/mol in 100 K, and these rates give no reliable activation energy."}, "known_errors": "These calculations missed their check against measurements, in every method. On 31 measured rates of molecules in water, ωB97M-V's barriers are 13 kJ/mol (17%) off on average, which is over a hundredfold in rate. It orders 49 of 53 clearly different pairs of molecules' rates rightly, but its differences are about as far off as the measured ones are large. Against 19 etch rates of Si, Ge and their compounds, each taken as one site's barrier, it's 27 kJ/mol (30%) off, and orders only 16 of 21 clear pairs rightly, so it doesn't predict selectivities. Its 22 activation energies are 30 kJ/mol (51%) too low on average. No molecule tested an oxidation, fluoride's attack on Si, or any bond of Si or Ge but Si–O, and nothing tested HfO₂, ZrO₂, a low-k film or any III–V compound but AlN. For Si–O bonds, ωB97M-V's barriers are 13 kJ/mol (19%) too high on average for four methylsiloxanes with H₃O⁺ and OH⁻, but 30 (30%) too low against six etch rates of silica. In our own tests, three new searches in place of the one, with an earlier and less thorough way of following them up, moved 102 barriers by 4 kJ/mol (6%) on average, 13 of them by over 10, and by at most 26. Converging and vibrating the structures again in a triple-zeta basis on every atom moved 21 smaller cases' barriers by 1.2 kJ/mol (1.4%) on average, and by at most 4. The forces leave out the grid's response. Adding it, on a finer grid, moved 34 structures' free energies by 0.3 kJ/mol on average (0.4% of a typical barrier), and by at most 3.", "separate_reactants": {"about": "The zero of every level is the cluster alone at 1 mol/L, and the etchant together with its waters at 13.8 mol/L, which is pure water's 55.3 shared among such clusters, each in the continuum.", "cluster": {"centre": "Si2", "centre's_charge": 2.09, "centre's_neighbours": [{"atoms": "Si2–O5", "group": "O(Si), which leaves", "length_ang": 1.585, "bond_order": 0.78, "charge": -1.02, "hydrogen_bonds_accepted": 0}, {"atoms": "Si2–O1", "group": "OH", "length_ang": 1.609, "bond_order": 0.79, "charge": -0.91, "hydrogen_bonds_accepted": 0, "angle_from_the_leaving_atom": 111}, {"atoms": "Si2–F3", "group": "F", "length_ang": 1.598, "bond_order": 0.64, "charge": -0.58, "hydrogen_bonds_accepted": 0, "angle_from_the_leaving_atom": 110}, {"atoms": "Si2–F4", "group": "F", "length_ang": 1.598, "bond_order": 0.64, "charge": -0.58, "hydrogen_bonds_accepted": 0, "angle_from_the_leaving_atom": 110}], "highest_filled_eV": -11.554, "lowest_empty_eV": 0.622, "imaginary_modes_counted_as_real_per_cm": ["61i"]}, "etchant_with_its_waters": {"molecules": "4 H₂O", "highest_filled_eV": -11.552}}, "mechanism": "associative: the centre takes a new group, and the bond breaks afterwards", "lowest_path_found": [{"point": "the reactants' complex", "molecules": "Si₂H₄O₂F₂ + 4 H₂O", "free_energy_at_25_C_kJ_per_mol": {"ωB97M-V": 13.1, "PBE0-D3(BJ)": 8.1, "r²SCAN-D4": 6.7, "LC-ωPBE-D3(BJ)": 11.2, "CCSD(T)": 16.7, "ωB97M-V in C-PCM": 14.3}, "energy_without_thermal_terms_by_ωB97M-V_kJ_per_mol": -31.7, "centre": "Si2", "centre's_charge": 2.07, "centre's_neighbours": [{"atoms": "Si2–O5", "group": "O(Si), which leaves", "length_ang": 1.591, "bond_order": 0.77, "charge": -1.02, "hydrogen_bonds_accepted": 0}, {"atoms": "Si2–O1", "group": "OH", "length_ang": 1.602, "bond_order": 0.81, "charge": -0.93, "hydrogen_bonds_accepted": 1, "angle_from_the_leaving_atom": 115}, {"atoms": "Si2–F3", "group": "F", "length_ang": 1.602, "bond_order": 0.64, "charge": -0.58, "hydrogen_bonds_accepted": 0, "angle_from_the_leaving_atom": 109}, {"atoms": "Si2–F4", "group": "F", "length_ang": 1.598, "bond_order": 0.64, "charge": -0.58, "hydrogen_bonds_accepted": 0, "angle_from_the_leaving_atom": 109}]}, {"point": "saddle 1", "what": "Between the two ends of its descents, Si2–O8 forms.", "unstable_mode_per_cm": "153i", "that_mode_mostly_changes": ["Si2–O8"], "free_energy_at_25_C_kJ_per_mol": {"ωB97M-V": 24.4, "PBE0-D3(BJ)": 30.3, "r²SCAN-D4": 23.8, "LC-ωPBE-D3(BJ)": 29.9, "CCSD(T)": 31.0, "ωB97M-V in C-PCM": 28.8}, "energy_without_thermal_terms_by_ωB97M-V_kJ_per_mol": -29.3, "centre": "Si2", "centre's_charge": 2.0, "centre's_neighbours": [{"atoms": "Si2–O5", "group": "O(Si), which leaves", "length_ang": 1.621, "bond_order": 0.72, "charge": -1.02, "hydrogen_bonds_accepted": 0}, {"atoms": "Si2–O1", "group": "OH", "length_ang": 1.618, "bond_order": 0.8, "charge": -0.92, "hydrogen_bonds_accepted": 0, "angle_from_the_leaving_atom": 122}, {"atoms": "Si2–F3", "group": "F", "length_ang": 1.616, "bond_order": 0.61, "charge": -0.59, "hydrogen_bonds_accepted": 0, "angle_from_the_leaving_atom": 116}, {"atoms": "Si2–F4", "group": "F", "length_ang": 1.643, "bond_order": 0.57, "charge": -0.62, "hydrogen_bonds_accepted": 0, "angle_from_the_leaving_atom": 98}, {"atoms": "Si2–O8", "group": "OH₂", "length_ang": 2.257, "bond_order": 0.23, "charge": -0.74, "hydrogen_bonds_accepted": 0, "angle_from_the_leaving_atom": 83}]}, {"point": "intermediate 1", "what": "an adduct", "molecules": "Si₂H₆O₃F₂ + 3 H₂O", "free_energy_at_25_C_kJ_per_mol": {"ωB97M-V": 16.7, "PBE0-D3(BJ)": 17.9, "r²SCAN-D4": 12.4, "LC-ωPBE-D3(BJ)": 16.0, "CCSD(T)": 23.9, "ωB97M-V in C-PCM": 20.6}, "energy_without_thermal_terms_by_ωB97M-V_kJ_per_mol": -34.5, "centre": "Si2", "centre's_charge": 1.98, "centre's_neighbours": [{"atoms": "Si2–O5", "group": "O(Si), which leaves", "length_ang": 1.645, "bond_order": 0.69, "charge": -1.03, "hydrogen_bonds_accepted": 0}, {"atoms": "Si2–O1", "group": "OH₂", "length_ang": 1.848, "bond_order": 0.43, "charge": -0.72, "hydrogen_bonds_accepted": 0, "angle_from_the_leaving_atom": 87}, {"atoms": "Si2–F3", "group": "F", "length_ang": 1.632, "bond_order": 0.6, "charge": -0.6, "hydrogen_bonds_accepted": 0, "angle_from_the_leaving_atom": 121}, {"atoms": "Si2–F4", "group": "F", "length_ang": 1.695, "bond_order": 0.52, "charge": -0.63, "hydrogen_bonds_accepted": 0, "angle_from_the_leaving_atom": 94}, {"atoms": "Si2–O9", "group": "OH", "length_ang": 1.666, "bond_order": 0.7, "charge": -0.88, "hydrogen_bonds_accepted": 1, "angle_from_the_leaving_atom": 121}], "imaginary_modes_counted_as_real_per_cm": ["22i"]}, {"point": "saddle 2", "what": "Between the two ends of its descents, H20 moves from O1 to O7.", "unstable_mode_per_cm": "411i", "that_mode_mostly_changes": ["O1–H20", "O7–H20"], "free_energy_at_25_C_kJ_per_mol": {"ωB97M-V": 26.8, "PBE0-D3(BJ)": 25.5, "r²SCAN-D4": 14.9, "LC-ωPBE-D3(BJ)": 24.2, "CCSD(T)": 39.4, "ωB97M-V in C-PCM": 35.3}, "energy_without_thermal_terms_by_ωB97M-V_kJ_per_mol": -21.1, "note": "By ωB97M-V, with the thermal terms, it lies under a neighbouring minimum, and so is no barrier from that side.", "centre": "Si2", "centre's_charge": 1.96, "centre's_neighbours": [{"atoms": "Si2–O5", "group": "O(Si), which leaves", "length_ang": 1.659, "bond_order": 0.69, "charge": -1.02, "hydrogen_bonds_accepted": 0}, {"atoms": "Si2–O1", "group": "OH", "length_ang": 1.71, "bond_order": 0.61, "charge": -0.81, "hydrogen_bonds_accepted": 1, "angle_from_the_leaving_atom": 120}, {"atoms": "Si2–F3", "group": "F", "length_ang": 1.724, "bond_order": 0.48, "charge": -0.65, "hydrogen_bonds_accepted": 0, "angle_from_the_leaving_atom": 91}, {"atoms": "Si2–F4", "group": "F", "length_ang": 1.692, "bond_order": 0.5, "charge": -0.65, "hydrogen_bonds_accepted": 0, "angle_from_the_leaving_atom": 91}, {"atoms": "Si2–O9", "group": "OH", "length_ang": 1.681, "bond_order": 0.68, "charge": -0.89, "hydrogen_bonds_accepted": 1, "angle_from_the_leaving_atom": 123}], "other_changing_bonds": [{"atoms": "O1–H20", "length_ang": 1.26, "bond_order": 0.37}, {"atoms": "O7–H20", "length_ang": 1.164, "bond_order": 0.46}], "other_imaginary_modes_counted_as_real_per_cm": ["49i"]}, {"point": "intermediate 2", "what": "an adduct", "molecules": "Si₂H₅O₃F₂⁻ + H₃O⁺ + 2 H₂O", "free_energy_at_25_C_kJ_per_mol": {"ωB97M-V": 30.8, "PBE0-D3(BJ)": 28.9, "r²SCAN-D4": 19.9, "LC-ωPBE-D3(BJ)": 30.5, "CCSD(T)": 42.7, "ωB97M-V in C-PCM": 42.3}, "energy_without_thermal_terms_by_ωB97M-V_kJ_per_mol": -33.4, "centre": "Si2", "centre's_charge": 1.95, "centre's_neighbours": [{"atoms": "Si2–O5", "group": "O(Si), which leaves", "length_ang": 1.659, "bond_order": 0.68, "charge": -1.02, "hydrogen_bonds_accepted": 0}, {"atoms": "Si2–O1", "group": "OH", "length_ang": 1.682, "bond_order": 0.68, "charge": -0.88, "hydrogen_bonds_accepted": 1, "angle_from_the_leaving_atom": 120}, {"atoms": "Si2–F3", "group": "F", "length_ang": 1.73, "bond_order": 0.46, "charge": -0.61, "hydrogen_bonds_accepted": 1, "angle_from_the_leaving_atom": 90}, {"atoms": "Si2–F4", "group": "F", "length_ang": 1.73, "bond_order": 0.48, "charge": -0.65, "hydrogen_bonds_accepted": 0, "angle_from_the_leaving_atom": 92}, {"atoms": "Si2–O7", "group": "OH", "length_ang": 1.681, "bond_order": 0.68, "charge": -0.88, "hydrogen_bonds_accepted": 1, "angle_from_the_leaving_atom": 120}]}, {"point": "saddle 3", "what": "Between the two ends of its descents, H19 moves from O9 to O5.", "unstable_mode_per_cm": "499i", "that_mode_mostly_changes": ["O9–H19", "O5–H19"], "free_energy_at_25_C_kJ_per_mol": {"ωB97M-V": 38.6, "PBE0-D3(BJ)": 35.7, "r²SCAN-D4": 28.4, "LC-ωPBE-D3(BJ)": 34.7, "CCSD(T)": 50.2, "ωB97M-V in C-PCM": 42.2}, "energy_without_thermal_terms_by_ωB97M-V_kJ_per_mol": -12.7, "centre": "Si2", "centre's_charge": 1.97, "centre's_neighbours": [{"atoms": "Si2–O5", "group": "OH(Si), which leaves", "length_ang": 1.821, "bond_order": 0.45, "charge": -0.91, "hydrogen_bonds_accepted": 0}, {"atoms": "Si2–O1", "group": "OH", "length_ang": 1.659, "bond_order": 0.71, "charge": -0.9, "hydrogen_bonds_accepted": 0, "angle_from_the_leaving_atom": 87}, {"atoms": "Si2–F3", "group": "F", "length_ang": 1.636, "bond_order": 0.59, "charge": -0.6, "hydrogen_bonds_accepted": 0, "angle_from_the_leaving_atom": 88}, {"atoms": "Si2–F4", "group": "F", "length_ang": 1.698, "bond_order": 0.53, "charge": -0.64, "hydrogen_bonds_accepted": 0, "angle_from_the_leaving_atom": 179}, {"atoms": "Si2–O8", "group": "OH", "length_ang": 1.669, "bond_order": 0.69, "charge": -0.88, "hydrogen_bonds_accepted": 1, "angle_from_the_leaving_atom": 88}], "other_changing_bonds": [{"atoms": "O5–H19", "length_ang": 1.191, "bond_order": 0.42}, {"atoms": "O9–H19", "length_ang": 1.222, "bond_order": 0.4}]}, {"point": "intermediate 3", "what": "an adduct", "molecules": "Si₂H₆O₃F₂ + 3 H₂O", "free_energy_at_25_C_kJ_per_mol": {"ωB97M-V": 38.1, "PBE0-D3(BJ)": 37.7, "r²SCAN-D4": 32.6, "LC-ωPBE-D3(BJ)": 35.6, "CCSD(T)": 48.2, "ωB97M-V in C-PCM": 40.2}, "energy_without_thermal_terms_by_ωB97M-V_kJ_per_mol": -17.6, "centre": "Si2", "centre's_charge": 1.98, "centre's_neighbours": [{"atoms": "Si2–O5", "group": "OH(Si), which leaves", "length_ang": 1.865, "bond_order": 0.4, "charge": -0.86, "hydrogen_bonds_accepted": 0}, {"atoms": "Si2–O1", "group": "OH", "length_ang": 1.663, "bond_order": 0.7, "charge": -0.88, "hydrogen_bonds_accepted": 1, "angle_from_the_leaving_atom": 87}, {"atoms": "Si2–F3", "group": "F", "length_ang": 1.63, "bond_order": 0.6, "charge": -0.6, "hydrogen_bonds_accepted": 0, "angle_from_the_leaving_atom": 87}, {"atoms": "Si2–F4", "group": "F", "length_ang": 1.685, "bond_order": 0.54, "charge": -0.64, "hydrogen_bonds_accepted": 0, "angle_from_the_leaving_atom": 179}, {"atoms": "Si2–O8", "group": "OH", "length_ang": 1.654, "bond_order": 0.72, "charge": -0.9, "hydrogen_bonds_accepted": 0, "angle_from_the_leaving_atom": 85}]}, {"point": "saddle 4", "what": "Between the two ends of its descents, Si2–O5 breaks.", "unstable_mode_per_cm": "145i", "that_mode_mostly_changes": ["Si2–O5"], "free_energy_at_25_C_kJ_per_mol": {"ωB97M-V": 41.1, "PBE0-D3(BJ)": 44.3, "r²SCAN-D4": 37.7, "LC-ωPBE-D3(BJ)": 45.6, "CCSD(T)": 49.5, "ωB97M-V in C-PCM": 45.1}, "energy_without_thermal_terms_by_ωB97M-V_kJ_per_mol": -13.4, "centre": "Si2", "centre's_charge": 2.0, "centre's_neighbours": [{"atoms": "Si2–O5", "group": "OH(Si), which leaves", "length_ang": 2.24, "bond_order": 0.22, "charge": -0.86, "hydrogen_bonds_accepted": 0}, {"atoms": "Si2–O1", "group": "OH", "length_ang": 1.647, "bond_order": 0.72, "charge": -0.89, "hydrogen_bonds_accepted": 1, "angle_from_the_leaving_atom": 81}, {"atoms": "Si2–F3", "group": "F", "length_ang": 1.641, "bond_order": 0.58, "charge": -0.61, "hydrogen_bonds_accepted": 0, "angle_from_the_leaving_atom": 174}, {"atoms": "Si2–F4", "group": "F", "length_ang": 1.617, "bond_order": 0.6, "charge": -0.58, "hydrogen_bonds_accepted": 0, "angle_from_the_leaving_atom": 79}, {"atoms": "Si2–O9", "group": "OH", "length_ang": 1.611, "bond_order": 0.82, "charge": -0.93, "hydrogen_bonds_accepted": 0, "angle_from_the_leaving_atom": 86}]}, {"point": "the products' complex", "molecules": "SiH₂O₂F₂ + SiH₄O + 3 H₂O", "free_energy_at_25_C_kJ_per_mol": {"ωB97M-V": 18.8, "PBE0-D3(BJ)": 12.0, "r²SCAN-D4": 10.0, "LC-ωPBE-D3(BJ)": 18.9, "CCSD(T)": 23.2, "ωB97M-V in C-PCM": 20.5}, "energy_without_thermal_terms_by_ωB97M-V_kJ_per_mol": -30.3, "centre": "Si2", "centre's_charge": 2.06, "centre's_neighbours": [{"atoms": "Si2–O5", "group": "OH(Si), which leaves", "length_ang": 3.602, "bond_order": 0, "charge": -0.89, "hydrogen_bonds_accepted": 1}, {"atoms": "Si2–O1", "group": "OH", "length_ang": 1.598, "bond_order": 0.83, "charge": -0.94, "hydrogen_bonds_accepted": 0}, {"atoms": "Si2–F3", "group": "F", "length_ang": 1.601, "bond_order": 0.63, "charge": -0.58, "hydrogen_bonds_accepted": 0}, {"atoms": "Si2–F4", "group": "F", "length_ang": 1.603, "bond_order": 0.63, "charge": -0.58, "hydrogen_bonds_accepted": 0}, {"atoms": "Si2–O9", "group": "OH", "length_ang": 1.613, "bond_order": 0.79, "charge": -0.92, "hydrogen_bonds_accepted": 1}]}], "barrier": {"at_25_C_kJ_per_mol": {"ωB97M-V": 41.1, "PBE0-D3(BJ)": 44.3, "r²SCAN-D4": 37.7, "CCSD(T)": 50.2, "ωB97M-V in C-PCM": 45.1}, "range_over_the_methods_kJ_per_mol": 12.5, "that_range_as_percent_of_ωB97M-V's_barrier": 30, "by_ωB97M-V_it_runs": "from the separate reactants to saddle 4", "its_parts_by_ωB97M-V_kJ_per_mol": {"energy_in_a_vacuum": 2.8, "the_continuum": -16.2, "zero_point_energy": 8.2, "thermal_enthalpy": -2.5, "minus_T_times_entropy": 48.9}, "the_same_rise_by_the_structures'_B3LYP-D4_kJ_per_mol": 44.6}, "rates": [{"celsius": 25, "barrier_by_ωB97M-V_kJ_per_mol": 41.1, "log10_of_the_rate_per_second_in_pure_water": {"ωB97M-V": 5.6, "PBE0-D3(BJ)": 5.0, "r²SCAN-D4": 6.2, "LC-ωPBE-D3(BJ)": 4.8, "CCSD(T)": 4.0, "ωB97M-V in C-PCM": 4.9}}, {"celsius": 80, "barrier_by_ωB97M-V_kJ_per_mol": 50.2, "log10_of_the_rate_per_second_in_pure_water": {"ωB97M-V": 5.4, "PBE0-D3(BJ)": 5.0, "r²SCAN-D4": 5.9, "LC-ωPBE-D3(BJ)": 4.8, "CCSD(T)": 4.0, "ωB97M-V in C-PCM": 4.9}}, {"celsius": 160, "barrier_by_ωB97M-V_kJ_per_mol": 63.5, "log10_of_the_rate_per_second_in_pure_water": {"ωB97M-V": 5.3, "PBE0-D3(BJ)": 4.9, "r²SCAN-D4": 5.7, "LC-ωPBE-D3(BJ)": 4.8, "CCSD(T)": 3.9, "ωB97M-V in C-PCM": 4.8}}], "net_reaction": {"about": "That bond's reaction with the neutral reagent, between separate molecules in the continuum with no explicit water, each at 1 mol/L but for water, which is pure. Against eight measured equilibria, ωB97M-V's net reactions are 28 kJ/mol (109%) too favourable for the four in which HF replaces a borate's OH, and 6 (47%) off on average for the rest.", "smiles": "O + O[Si](F)(F)O[SiH3] >> O[SiH3] + O[Si](O)(F)F", "free_energy_at_25_C_kJ_per_mol": {"ωB97M-V": 1.2, "PBE0-D3(BJ)": 1.5, "r²SCAN-D4": 0.1, "LC-ωPBE-D3(BJ)": 3.1, "CCSD(T)": 3.9, "ωB97M-V in C-PCM": 1.9}, "energy_without_thermal_terms_by_ωB97M-V_kJ_per_mol": 16.8}, "starts_in_the_search": 10278, "series": ["Si–OSiH₃, with OH or F on the centre, in which what changes is the number of F groups on the centre", "Si(OH)F₂–OSiH₃ with each etchant"], "structures_ang": {"the separate cluster": ["O -1.799 0.250 1.042", "Si -0.204 0.268 1.256", "F 0.288 1.692 1.790", "F 0.234 -0.749 2.408", "O 0.548 -0.094 -0.092", "Si 0.784 -0.392 -1.704", "H -2.414 0.453 1.764", "H -0.520 -0.711 -2.328", "H 1.712 -1.537 -1.819", "H 1.371 0.819 -2.318"], "the reactants' complex": ["O -0.174 0.923 -1.684", "Si -0.824 -0.538 -1.778", "F -0.685 -1.117 -3.265", "F -2.403 -0.395 -1.571", "O -0.255 -1.603 -0.743", "Si 0.736 -2.702 -0.007", "O -1.593 2.632 0.063", "O 1.299 0.254 1.932", "O -1.403 0.630 1.942", "O 2.065 1.184 -0.468", "H -1.143 2.157 -0.667", "H 0.612 -3.993 -0.722", "H 0.293 -2.849 1.394", "H 2.133 -2.219 -0.070", "H 0.744 1.035 -1.240", "H -2.480 2.831 -0.275", "H 1.635 0.771 2.680", "H 0.314 0.370 1.958", "H -1.903 -0.138 1.626", "H -1.562 1.340 1.273", "H 1.851 0.838 0.442", "H 2.743 0.588 -0.821"], "saddle 1": ["O -0.186 1.850 0.679", "Si 0.203 0.721 1.771", "F 1.761 0.314 1.909", "F 0.163 1.698 3.091", "O -0.870 -0.385 2.274", "Si -1.337 -1.967 2.223", "O -1.670 -0.521 -1.703", "O 0.433 -0.714 0.044", "O 2.335 0.187 -1.772", "O 0.006 1.644 -2.030", "H -0.138 1.711 -0.299", "H -2.263 -2.177 3.359", "H -2.041 -2.258 0.954", "H -0.163 -2.859 2.366", "H -1.275 0.336 -1.978", "H -2.498 -0.287 -1.256", "H -0.360 -0.736 -0.549", "H 1.180 -0.476 -0.551", "H 3.125 0.634 -1.429", "H 2.661 -0.415 -2.460", "H 0.893 1.226 -2.118", "H 0.041 2.476 -2.526"], "intermediate 1": ["O -0.770 -1.040 0.189", "Si 0.094 0.153 1.306", "F -0.274 -0.883 2.512", "F 0.848 1.197 2.408", "O -0.995 1.285 0.816", "Si -1.236 2.897 1.085", "O -1.083 -0.283 -2.275", "O 0.201 -3.476 0.066", "O 1.501 -0.119 0.457", "O 1.600 0.124 -2.309", "H -0.399 -1.975 0.149", "H -1.591 3.148 2.502", "H -0.025 3.676 0.732", "H -2.360 3.313 0.215", "H -0.127 -0.081 -2.446", "H -1.547 0.565 -2.359", "H -0.073 -4.025 0.819", "H 1.171 -3.464 0.109", "H 2.273 0.348 0.811", "H -0.947 -0.732 -0.763", "H 1.647 -0.009 -1.334", "H 2.093 -0.618 -2.691"], "saddle 2": ["O 0.794 0.642 -0.133", "Si -0.779 -0.011 -0.282", "F -0.089 -1.527 -0.722", "F -1.382 1.496 0.197", "O -1.581 0.087 -1.732", "Si -1.694 -0.872 -3.066", "O 1.176 1.990 1.842", "O 2.952 -0.863 -0.556", "O -1.473 -0.689 1.091", "O -0.567 0.735 3.298", "H 1.570 0.040 -0.317", "H -2.268 -2.199 -2.736", "H -0.372 -1.057 -3.713", "H -2.599 -0.182 -4.016", "H 0.535 1.563 2.511", "H 2.078 1.849 2.177", "H 3.519 -0.493 -1.251", "H 2.712 -1.746 -0.882", "H -1.306 -1.639 1.187", "H 1.038 1.373 0.864", "H -0.999 0.197 2.590", "H -1.267 1.306 3.650"], "intermediate 2": ["O 0.195 -0.589 -1.443", "Si -0.143 -0.863 0.181", "F 1.126 0.242 0.584", "F -1.436 -1.930 -0.247", "O 0.655 -2.069 0.993", "Si 0.370 -3.665 1.280", "O -1.212 0.132 1.015", "O 0.644 1.858 -2.540", "O 1.054 2.714 -0.196", "O -1.273 2.841 0.788", "H -0.370 -1.102 -2.039", "H -0.877 -3.861 2.060", "H 1.515 -4.172 2.074", "H 0.283 -4.437 0.017", "H -2.119 -0.207 1.020", "H -1.320 3.260 1.662", "H 0.511 0.922 -2.235", "H 1.428 1.843 -3.111", "H 0.917 2.493 -1.203", "H 1.263 1.818 0.191", "H -1.320 1.863 0.952", "H 0.110 2.908 0.197"], "saddle 3": ["O 0.688 -1.633 -2.302", "Si 0.704 -0.015 -1.934", "F -0.350 0.997 -2.670", "F 1.885 0.332 -3.104", "O -0.587 -0.376 -0.703", "Si -1.076 -1.868 -0.113", "O -0.636 1.607 2.660", "O 1.618 0.648 -0.705", "O -1.576 1.610 0.247", "O 1.426 0.018 1.954", "H 1.326 -1.918 -2.972", "H 0.080 -2.644 0.381", "H -1.821 -2.627 -1.140", "H -1.982 -1.545 1.014", "H 0.144 1.010 2.498", "H -1.198 1.133 3.293", "H 2.472 1.009 -0.986", "H -2.546 1.563 0.233", "H -1.101 0.593 -0.238", "H -1.287 1.642 1.223", "H 2.278 0.225 2.367", "H 1.540 0.240 0.998"], "intermediate 3": ["O 1.712 0.723 -0.588", "Si 0.683 0.657 -1.892", "F -0.210 1.994 -2.161", "F 1.858 1.148 -2.994", "O -0.645 0.114 -0.700", "Si -1.419 -1.391 -0.614", "O 1.687 -0.834 1.688", "O 0.323 -0.737 -2.704", "O -1.149 1.744 1.101", "O -0.249 0.354 3.184", "H 2.613 1.014 -0.796", "H -0.417 -2.466 -0.484", "H -2.288 -1.589 -1.789", "H -2.236 -1.298 0.616", "H 1.689 -0.313 0.851", "H 1.518 -1.749 1.417", "H 0.852 -0.923 -3.494", "H -0.888 1.270 1.944", "H -0.887 0.822 0.061", "H -2.099 1.928 1.176", "H -0.887 -0.308 3.491", "H 0.441 -0.159 2.686"], "saddle 4": ["O -1.664 1.155 0.918", "Si -1.007 -0.130 1.712", "F -1.446 0.264 3.243", "F -1.858 -1.503 1.641", "O -0.605 -0.793 -0.390", "Si -0.856 -2.340 -0.976", "O 1.054 0.785 -1.703", "O 2.482 -0.708 0.121", "O 0.582 -0.248 1.947", "O -0.076 2.941 -0.578", "H -2.175 1.757 1.484", "H -0.241 -3.331 -0.066", "H -2.308 -2.594 -1.095", "H -0.214 -2.410 -2.310", "H -0.017 -0.192 -0.939", "H 0.733 1.672 -1.390", "H 3.323 -0.329 0.419", "H 1.014 0.795 -2.672", "H 0.496 3.422 0.041", "H 1.242 -0.452 1.229", "H 2.185 -0.136 -0.621", "H -0.645 2.375 -0.012"], "the products' complex": ["O 1.005 -0.934 1.815", "Si -0.498 -0.625 2.261", "F -0.996 -1.882 3.119", "F -0.592 0.599 3.292", "O -0.686 -0.944 -1.322", "Si 0.180 -2.310 -1.707", "O -1.678 2.410 0.153", "O 2.264 0.622 0.154", "O -1.541 -0.295 1.075", "O 0.275 1.519 -1.502", "H 1.499 -0.321 1.178", "H -0.312 -3.379 -0.810", "H 1.630 -2.084 -1.498", "H -0.053 -2.693 -3.122", "H -1.758 1.539 0.595", "H -0.414 1.988 -0.960", "H 1.610 1.023 -0.470", "H 2.680 1.372 0.607", "H -1.299 -0.607 0.152", "H -1.390 3.019 0.849", "H -0.309 -0.045 -1.539", "H 0.384 2.027 -2.321"]}, "run_times": ["search by a learned potential (OrbMol-v2) plus a model of solvation, 2 runs (12 to 22 atoms): 287 to 1,560 s each on 16 vCPUs (AMD EPYC).", "convergence of saddles, with the descents to their ends, by B3LYP-D4 in C-PCM water, in PySCF, 5 runs (22 atoms): 256 to 786 s each on 8 vCPUs (AMD EPYC, Intel Xeon).", "relaxation of the lowest candidates by B3LYP-D4 in C-PCM water, in PySCF, 5 runs (22 atoms): 262 to 417 s each on 8 vCPUs (AMD EPYC).", "vibrations by B3LYP-D4 in C-PCM water, in PySCF, 9 runs (22 atoms): 371 to 557 s each on 16 vCPUs (AMD EPYC, Intel Xeon).", "search by a learned potential (OrbMol-v2) plus a model of solvation, 4 runs (3 to 10 atoms): 10 to 237 s each on 4 vCPUs (AMD EPYC, Intel Xeon).", "relaxation of the lowest candidates by B3LYP-D4 in C-PCM water, in PySCF, 5 runs (3 to 12 atoms): 17 to 294 s each on 4 vCPUs (AMD EPYC).", "vibrations by B3LYP-D4 in C-PCM water, in PySCF, 5 runs (3 to 12 atoms): 7 to 235 s each on 4 vCPUs (AMD EPYC, Intel Xeon).", "def2-TZVPD single points in PySCF, in four functionals in SMD water, and in ωB97M-V also in C-PCM and a vacuum, 14 runs (3 to 22 atoms): 18 to 640 s each on 4 vCPUs (AMD EPYC, Intel Xeon)."]}